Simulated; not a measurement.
{"formula": "Y3Sc2In3", "space_group": "Immm", "property": "optical response and colour of a metal", "method": {"name": "r²SCAN", "program": "dft", "known_error": "In our tests on 21 metals, its reflectance near 633 nm missed the measured one by 4 percentage points in the median, but by 19 to 28 in copper, TiN and AuAl₂, and in an earlier test by 38 in VN."}, "notes": ["The spectrum is that of independent particles, without local fields or spin–orbit coupling. The free electrons' damping isn't calculated, but taken as 0.1 eV. The transitions between bands are smeared by 0.1 eV, and their lifetimes, which would smooth peaks and dips, are left out.", "A reflectance is a flat surface's at normal incidence, and the colour is that of its mirror reflection in daylight. They and ε are means over polarisations. The film is free-standing and has that mean ε, and the sunlight is AM1.5G. The sphere is far smaller than the wavelength, and a value for a range is a mean over photon energy.", "The lowest plasmon is taken as the first energy at which ε₁ rises through zero with an ε₂ under 2, or under 5 if that zero is sharp. The strongest peak of energy loss can lie far higher. Over 8 eV ε₁ often grazes zero, so the plasmon can be many eV wide, and another zero could have counted. Its energy hasn't been tested against measurement."], "structure": {"cell": {"a": 3.74, "b": 5.21, "c": 21.525}, "sites": [["Y", "2a", 0, 0, 0], ["Y", "4j", 0.5, 0, 0.375], ["Sc", "4i", 0, 0, 0.2397], ["In", "2c", 0.5, 0.5, 0], ["In", "4j", 0.5, 0, 0.1305]], "relaxed_in": "r²SCAN", "starting_structure": "a calculated one from the Alexandria database"}, "values": {"unscreened_plasma_energy_of_free_electrons_eV": 2.69, "least_unscreened_plasma_energy_over_polarisations_eV": 1.75, "polarisation_of_plasmon_and_onset": "along a", "lowest_plasmon_eV": 12.54, "interband_onset_eV": null, "reflectance_percent": {"450 nm": 54, "550 nm": 55, "633 nm": 55, "650 nm": 55}, "permittivity_at_633_nm": {"ε1": 0.11, "ε2": 22}, "interband_ε2": {"0.5 eV": 26, "0.75 eV": 31, "1 eV": 34, "1.25 eV": 27, "1.5 eV": 25, "2 eV": 22, "3 eV": 13, "5 eV": 5.7}, "colour_CIELAB": {"L*": 79, "a*": 1, "b*": 1, "C*": 1}, "sunlight_absorbed_by_an_opaque_piece_percent": 44, "daylight_through_a_10_nm_film_percent": 23, "width_of_hyperbolic_range_eV": 0.0, "absorption_of_a_small_sphere_in_water_um2_per_um3": {"400 to 700 nm": 16, "700 to 1350 nm": 4.9}, "mean_interband_ε2_from_800_to_2500_nm": 29}, "ground_state": {"method": "r²SCAN", "program": "dft", "energy_above_hull_meV_per_atom": 79, "magnetic_order": "none"}, "notes_on_the_results": {"notes": ["The free electrons' plasma energy is 2.69 eV (3.1 along a, 3.0 along b and 1.8 along c). The plasmon is given for light polarised along a, where the crystal conducts best. That polarisation's ε₁ first rises through zero at 0.51 eV, but with an ε₂ of 30 that is too damped to count as a plasmon. The lowest zero that is sharp, or has little loss, is the plasmon at 12.54 eV.", "Up to 8 eV, the mean ε₂ of the transitions between bands has a local peak of 34 at 0.9 eV. For light polarised along a, the ε₂ of the transitions between bands is already over 1 at 0.3 eV, the lowest energy that is looked at, so no onset is given. A clear window, in which it stays under 1 just above the plasmon, is looked for only where the plasmon lies under 5 eV.", "At 633 nm, by axis, ε is −0.72 + 22i along a, 3.2 + 23i along b and −2.2 + 22i along c. Depending on the polarisation, it reflects 56% along a, 54% along b and 57% along c, a contrast of 3 points.", "The absorption of a small sphere of it in water has no strong, clear peak between 0.5 and 5 eV, but rises to 81 μm² per μm³ by 5 eV. The sphere's plasmon needs ε₁ near −3.5 and a small ε₂.", "From 1.68 eV to 2.48 eV, ε₁ is negative for one polarisation and positive for another, and that is the widest of several such stretches. But to count as hyperbolic it has to be larger in size than ε₂ in both, and no such range is 0.05 eV wide. Within that stretch it comes nearest at 1.88 eV, where ε is 0.81 + 23i along a, 4.9 + 22i along b and −2.7 + 23i along c."]}, "run_times": {"this_property": ["r²SCAN single point with independent-particle optics (8 atoms, 336 k-points, 84-point k-mesh for the optics, 131 bands, k·p interpolation between the k-points): 97 s on 4 vCPUs (AMD EPYC)."]}}